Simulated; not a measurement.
{"formula": "CoNiPd6", "space_group": "P4/mmm", "property": "magnetic ground state among collinear orders", "method": {"name": "r²SCAN", "program": "dft", "known_error": "On metals of V to Ni other than oxides and halides in our tests, it told rightly whether a magnet has a net moment or is an antiferromagnet in 82 of 96, made strong magnets' net moments 14% too large on average, and gave moments to 13 of 22 that have no magnetic order. Its competing phases and elements may have used any of our builds. Put on one zero, their energies agreed within 0.13 meV per atom in nine of ten, but about one magnetic run in fifty ended in another state."}, "notes": ["The moments are spins alone, and a site's is that within a sphere whose radius is about 0.4 of its atom's shortest bond.", "A label such as Pd1 counts that element's sites, in the structure's order.", "Moments that are too large can reverse the polarisation's sign, as they do in iron.", "r²SCAN puts the magnetic metals Cr, Fe and Co too low in energy beside many of their compounds, so one that has been made can seem unstable, most of all where that element is among its competing phases.", "In our tests r²SCAN made most magnetic metals' net moments too large, a few by over half. A weak moment can be several times too large, and even a large one may not be real."], "caution": "Some of these results are doubtful; see the notes after them.", "structure": {"cell": {"a": 3.838, "c": 7.674}, "sites": [["Co", "1a", 0, 0, 0], ["Ni", "1b", 0, 0, 0.5], ["Pd", "1c", 0.5, 0.5, 0], ["Pd", "1d", 0.5, 0.5, 0.5], ["Pd", "4i", 0, 0.5, 0.2508]], "relaxed_in": "r²SCAN", "starting_structure": "a calculated one from the Alexandria database"}, "values": {"magnetic_order": "ferromagnetic", "kind_of_order_is_decided_in_this_method": true, "net_moment_μB_per_formula_unit": 5.22, "magnetisation_T": 0.54, "site_moments_μB": {"Co": 2.3, "Ni": 1.05, "Pd1": 0.35, "Pd2": 0.36, "Pd3": 0.36}, "spin_polarisation_at_fermi_level_percent": -69, "list_of_orders": [{"order": "spins opposed in half of the Co–Co pairs at 3.82 Å and all of the Co–Ni pairs at 3.86 Å", "energy_meV_per_magnetic_atom": -1.2}, {"order": "parallel spins", "energy_meV_per_magnetic_atom": 0}, {"order": "spins opposed in 1/4 of the Co–Co pairs at 3.82 Å and none of the Co–Ni pairs at 3.86 Å", "energy_meV_per_magnetic_atom": 0.5}, {"order": "spins opposed in all of the Co–Co pairs at 3.82 Å and none of the Co–Ni pairs at 3.86 Å", "energy_meV_per_magnetic_atom": 29}, {"order": "Co opposed to Ni (spins opposed in none of the Co–Co pairs at 3.82 Å and all of the Co–Ni pairs at 3.86 Å)", "energy_meV_per_magnetic_atom": 38}]}, "ground_state": {"method": "r²SCAN", "program": "dft", "energy_above_hull_meV_per_atom": 41}, "notes_on_the_results": {"notes": ["By their coarse meshes of k-points, the list's energies can be several meV off.", "The polarisation is averaged over about 0.1 eV, and is negative since it favours the minority spin.", "This is the lowest state found from 14 collinear starts. The list's distances and energies, per Co or Ni atom, are from rougher runs with fewer k-points, on the structure relaxed from parallel spins. With the two compared states relaxed and with the full k-points, the best other state lies 62 meV per Co or Ni atom higher. The list leaves out further states, from +5.4 up."]}}